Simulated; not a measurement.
{"formula": "Mo2Rh9Pd", "space_group": "P4/mmm", "property": "relaxed structure and formation energy", "method": {"name": "r²SCAN", "program": "dft", "known_error": "On alloys and other crystals with few anions or none in our tests, it missed measured formation enthalpies by 0.05 eV per atom and volumes by 1.5% on average. Its competing phases and elements may have used any of our builds. Put on one zero, their energies agreed within 0.13 meV per atom in nine of ten, but about one magnetic run in fifty ended in another state."}, "notes": ["A learned potential took the relaxation's first steps, and DFT finished it. No distortion of lower symmetry was looked for, except any that an order of spins or orbitals brings, so the crystal may be unstable against one.", "The hull is built from a list of measured and predicted phases of these elements, in the same method. Most of those were relaxed by a learned potential and then loosely by DFT, which in a few left the potential's cell as it was.", "In our tests the cohesive energies of 22 transition metals missed by 0.4 eV per atom on average, and a compound carries its elements' errors in proportion.", "The states at the Fermi level are averaged over about 0.1 eV.", "A label such as Rh1 counts that element's sites, in the structure's order.", "The formation energy is relative to bcc Mo, fcc Rh and fcc Pd (ferromagnetic in r²SCAN, unlike the real metal; the moments lower that metal by about 10 meV per Pd atom).", "Our list of phases has no other structure of this formula, so none was compared."], "values": {"formation_energy_eV_per_atom": -0.161, "energy_above_hull_meV_per_atom": 23, "cohesive_energy_eV_per_atom": 5.52, "band_gap_eV": 0.0, "states_at_fermi_level_per_eV_per_atom": 0.78, "unenhanced_sommerfeld_coefficient_mJ_per_K2_per_mol_of_atoms": 1.83, "density_g_per_cm3": 12.06, "volume_Å3_per_atom": 14.05, "magnetic_order": "none", "dimensions_of_bonding": 3, "is_polar": false, "nearest_neighbours_Å": {"Mo–Rh": 2.61, "Rh–Rh": 2.67, "Rh–Pd": 2.71}, "neighbours": {"Mo": "12 Rh (4 at 2.61, 4 at 2.71 and 4 at 2.75 Å) [cuboctahedron]", "Rh1": "4 Pd at 2.71 Å and 8 Rh at 2.76 Å [cuboctahedron]", "Rh2": "8 Rh (4 at 2.69 and 4 at 2.71 Å) and 4 Mo at 2.75 Å [cuboctahedron]", "Rh3": "8 Rh (4 at 2.67 and 4 at 2.69 Å) and 4 Mo at 2.71 Å [cuboctahedron]", "Rh4": "2 Mo at 2.61 Å, 8 Rh (2 at 2.67, 4 at 2.71 and 2 at 2.76 Å) and 2 Pd at 2.76 Å [cuboctahedron]", "Pd": "12 Rh (4 at 2.71 and 8 at 2.76 Å) [cuboctahedron]"}, "shortest_distances_of_other_pairs_Å": {"Mo–Pd": 3.76, "Mo–Mo": 3.83, "Pd–Pd": 3.83}, "lowest_mixture_of_other_formulas": [{"formula": "MoRh3", "space_group": "P6_3/mmc", "share_of_atoms": 0.467, "formation_energy_eV_per_atom": -0.262, "structure_is_from": "the Materials Project"}, {"formula": "MoRh8", "space_group": "I4/mmm", "share_of_atoms": 0.45, "formation_energy_eV_per_atom": -0.137, "structure_is_from": "OQMD"}, {"formula": "Pd", "share_of_atoms": 0.083}], "energy_above_that_mixture_meV_per_atom": 23}, "structure": {"cell": {"a": 3.834, "c": 11.465}, "sites": [["Mo", "2g", 0, 0, 0.3277], ["Rh", "1c", 0.5, 0.5, 0], ["Rh", "2e", 0, 0.5, 0.5], ["Rh", "2h", 0.5, 0.5, 0.3356], ["Rh", "4i", 0, 0.5, 0.173], ["Pd", "1a", 0, 0, 0]], "relaxed_in": "r²SCAN", "before_relaxation": {"source": "a calculated one from the Alexandria database", "space_group": "P4/mmm", "cell": {"a": 3.872, "c": 11.575}, "sites": [["Mo", "2g", 0, 0, 0.328], ["Rh", "1c", 0.5, 0.5, 0], ["Rh", "2e", 0, 0.5, 0.5], ["Rh", "2h", 0.5, 0.5, 0.3355], ["Rh", "4i", 0, 0.5, 0.1728], ["Pd", "1a", 0, 0, 0]]}}, "notes_on_the_results": {"notes": ["No lower state came from starting with parallel or opposed spins."]}, "run_times": {"relaxation_and_ground_state": ["The learned potential PET-MAD, first guess at the structure, which DFT may not use (12 atoms): 12 s on 4 vCPUs (AMD EPYC).", "r²SCAN single point, 11 runs (12 atoms): from 14 s (243 k-points, light settings) to 56 s (243 k-points, spin-polarised, light settings) on 4 vCPUs (Intel Xeon), summing to 5.5 min.", "r²SCAN single point, 2 runs (24 atoms, spin-polarised, light settings): 19 s (100 k-points) and 26 s (98 k-points) on 16 vCPUs.", "r²SCAN relaxation (12 atoms, 256 k-points, 5 steps): 9 s on 16 vCPUs (Intel Xeon).", "r²SCAN single point with band energies (12 atoms, 256 k-points, bands at 126 k-points): 10 s on 16 vCPUs (AMD EPYC).", "Together these used 40 vCPU-minutes."]}}